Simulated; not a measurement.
{"material": "amorphous Ni₅₆Co₂₉Si₁₅", "nominal_atomic_percent": {"Co": 29.0, "Ni": 56.0, "Si": 15.0}, "how_its_cells_were_made": "The learned potential PET-OMat-S 1.0 cooled 6 melts of about 100 atoms (starting temperature 1800 to 2100 K) at 19 to 59 K/ps, with its pressure corrected to DFT's, to 45% of their starting temperature, and then to 300 K in a few ps. VASP, in r²SCAN at one k-point, with collinear spin from a ferromagnetic start, then relaxed each glass's atoms and volume at 0 K. So fast a quench leaves more disorder than a real glass has, and the composition may really crystallise or unmix.", "cell": "Number 2 of 5. One cell's values scatter about the glass's.", "atoms_in_the_cell": {"Co": 28, "Ni": 55, "Si": 15}, "structure": {"method": "A learned potential's quench, relaxed in r²SCAN by VASP.", "cubic_cell_side_angstrom": 10.228, "positions_angstrom": {"Co": [[7.02, 1.62, 7.58], [2.67, 6.08, 6.59], [2.03, 7.62, 3.86], [3.19, 0.34, 8.96], [5.93, 8.39, 6.37], [1.77, 8.9, 2.0], [2.04, 6.71, 8.88], [1.81, 0.82, 2.77], [7.98, 1.47, 1.59], [6.39, 5.53, 9.35], [1.2, 4.6, 7.98], [7.35, 4.45, 4.97], [5.77, 2.16, 1.68], [5.71, 2.46, 5.61], [8.94, 6.03, 4.0], [4.26, 1.57, 7.18], [2.37, 6.67, 1.37], [8.32, 8.98, 0.86], [5.53, 10.08, 7.9], [8.14, 3.83, 2.74], [3.78, 0.36, 1.51], [5.02, 1.39, 9.79], [1.55, 5.48, 3.56], [8.37, 2.43, 5.81], [8.34, 7.36, 9.35], [6.28, 7.97, 8.72], [6.18, 10.01, 1.63], [7.17, 2.04, 3.81]], "Ni": [[9.58, 0.72, 7.37], [6.66, 6.0, 3.0], [4.28, 6.92, 9.69], [5.78, 8.38, 3.69], [0.66, 2.25, 5.91], [2.17, 0.49, 6.81], [7.92, 8.09, 5.11], [4.86, 5.81, 1.37], [5.14, 6.46, 7.37], [5.23, 0.72, 3.7], [9.96, 8.68, 6.44], [1.51, 3.0, 3.46], [3.98, 7.58, 5.39], [6.97, 2.79, 9.66], [9.96, 10.11, 1.92], [3.38, 9.49, 3.71], [9.29, 1.37, 9.83], [1.13, 10.2, 4.8], [3.72, 4.97, 8.39], [7.15, 4.11, 7.34], [4.3, 9.94, 5.79], [2.57, 2.39, 1.04], [2.99, 2.73, 8.96], [3.34, 4.13, 4.52], [10.16, 6.82, 7.87], [3.09, 1.65, 4.94], [2.92, 3.4, 6.7], [7.83, 9.27, 7.43], [7.63, 6.58, 7.03], [4.88, 9.21, 10.07], [7.17, 0.2, 9.61], [9.23, 3.01, 8.1], [0.08, 6.98, 2.18], [0.42, 8.11, 0.13], [0.23, 5.72, 10.15], [6.75, 0.25, 5.56], [5.01, 4.62, 6.04], [5.51, 3.92, 3.38], [9.35, 4.89, 6.47], [3.66, 8.41, 7.78], [6.35, 7.59, 0.97], [8.32, 6.06, 1.14], [0.74, 3.26, 9.94], [0.48, 6.68, 5.44], [0.19, 4.5, 2.0], [3.17, 4.44, 2.15], [1.27, 9.1, 8.28], [1.29, 0.44, 0.17], [9.94, 8.56, 3.86], [4.1, 6.26, 3.52], [7.85, 9.96, 3.33], [4.67, 3.76, 0.16], [9.75, 3.86, 4.37], [8.78, 3.77, 0.41], [9.64, 1.59, 3.66]], "Si": [[9.41, 9.44, 9.05], [1.98, 8.44, 6.12], [3.8, 2.37, 2.97], [0.15, 2.19, 1.58], [2.65, 8.63, 10.09], [1.07, 1.8, 8.28], [4.23, 8.12, 1.96], [1.27, 4.47, 5.61], [2.45, 4.74, 0.01], [6.61, 4.41, 1.19], [5.25, 3.35, 8.17], [9.02, 0.09, 5.26], [7.99, 7.78, 2.76], [6.05, 6.44, 5.12], [8.75, 5.13, 8.73]]}}, "density": {"method": "The volume that VASP's r²SCAN gave after the learned potential's quench.", "known_error": "Against 31 measured amorphous metals it was 3% high on average, and its root-mean-square error in a change was 9%.", "g_per_cm3": 8.23}}